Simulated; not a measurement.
{"formula": "Cd4GeS6", "space_group": "Cc", "property": "effective masses", "method": {"name": "r²SCAN without spin–orbit coupling or phonons, as the bare bands' conductivity masses, averaged over each edge's carriers at 300 K", "program": "The DFT code and BoltzTraP2 26.3.1", "known_error": "In our tests against HSE06 with spin–orbit coupling, r²SCAN's mean masses were 8% off for the electrons of 12 semiconductors and 13% off for the holes of nine, which were mostly too light."}, "notes": ["A carrier's mass is the harmonic mean over directions.", "The distance to the next band is the least at one k-point, among the states within 0.1 eV of the edge.", "The remaining notes are on the crystal's structure and ground state.", "The gap in r²SCAN is typically 20 to 30% too narrow, by our tests."], "values": {"electron_mass_mₑ": 0.23, "electron_masses_by_direction_mₑ": {"at 9° from [10−1]": 0.22, "across that direction": 0.24}, "electron_density_of_states_mass_mₑ": 0.23, "effective_density_of_conduction_states_at_300_K_per_cm3": 2.7e+18, "conduction_bottom_at": "Γ", "distance_to_the_next_conduction_band_eV": 0.85, "hole_mass_mₑ": 1.3, "hole_masses_by_direction_mₑ": {"at 8° from a": 0.81, "along b": 1.3, "at 8° from the normal to the ab plane": 3.1}, "hole_density_of_states_mass_mₑ": 1.4, "effective_density_of_valence_states_at_300_K_per_cm3": 4.2e+19, "valence_top_at": "Γ", "distance_to_the_next_valence_band_eV": 0.0}, "structure": {"cell": {"a": 12.467, "b": 7.164, "c": 12.503, "beta": 110.17}, "sites": [["Cd", "4a", 0, 0.0803, 0], ["Cd", "4a", 0.1339, 0.3005, 0.3445], ["Cd", "4a", 0.3177, 0.3871, 0.6916], ["Cd", "4a", 0.3448, 0.1065, 0.0029], ["Ge", "4a", 0.068, 0.229, 0.7542], ["S", "4a", 0.1139, 0.4796, 0.6752], ["S", "4a", 0.1413, 0.0199, 0.2041], ["S", "4a", 0.1431, 0.273, 0.9399], ["S", "4a", 0.3228, 0.2454, 0.5067], ["S", "4a", 0.381, 0.2635, 0.1994], ["S", "4a", 0.4497, 0.2754, 0.8858]], "relaxed_in": "r²SCAN", "starting_structure": "a measured one from the Crystallography Open Database"}, "ground_state": {"method": "r²SCAN", "program": "dft", "energy_above_hull_meV_per_atom": 1, "magnetic_order": "none"}, "run_times": {"this_property": ["r²SCAN single point with band energies, 6 runs (22 atoms, 24 k-points): from 19 s (bands at 34 k-points) to 2.1 min (bands at 320 k-points) on 16 vCPUs (AMD EPYC), summing to 6.8 min.", "BoltzTraP2, band interpolation and Boltzmann transport (22 atoms, 9 bands, 548 irreducible k-points): 13 s on 4 vCPUs (AMD EPYC).", "Together these used 1.8 vCPU-hours."]}}